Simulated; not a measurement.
{"material": "amorphous Hf₇₆Si₁₇Al₇ oxynitride with 50% N", "nominal_atomic_percent": {"Al": 2.72, "Hf": 29.55, "N": 30.56, "O": 30.56, "Si": 6.61}, "how_its_cells_were_made": "The learned potential PET-MAD-S 1.6 cooled 6 melts of about 98 atoms (starting temperature 4400 to 4500 K) at 97 to 99 K/ps, with its pressure corrected to DFT's, to 45% of their starting temperature, and then to 300 K in a few ps. VASP, in r²SCAN+rVV10 without spin, then relaxed each glass's atoms and volume at 0 K. Springs kept the hot anions from pairing. So fast a quench leaves more disorder than a real glass has, and the composition may really crystallise or unmix.", "cell": "Number 2 of 6. One cell's values scatter about the glass's.", "atoms_in_the_cell": {"Al": 3, "Hf": 28, "N": 29, "O": 29, "Si": 6}, "structure": {"method": "A learned potential's quench, last relaxed in r²SCAN+rVV10 by our DFT code.", "cubic_cell_side_angstrom": 10.546, "positions_angstrom": {"Al": [[9.8, 2.97, 7.06], [5.2, 2.89, 9.36], [2.71, 4.01, 4.8]], "Hf": [[6.63, 2.33, 1.71], [8.2, 7.22, 4.62], [8.96, 6.55, 7.82], [1.37, 5.89, 10.1], [3.9, 3.61, 1.69], [6.04, 10.23, 10.42], [3.09, 0.47, 0.4], [8.76, 3.55, 9.93], [0.2, 0.79, 9.17], [9.97, 9.63, 5.81], [3.05, 6.53, 2.43], [1.26, 8.35, 8.21], [6.0, 7.88, 7.54], [8.47, 5.49, 2.1], [3.26, 0.85, 3.41], [0.68, 6.85, 4.97], [3.91, 5.54, 7.86], [4.43, 0.31, 7.28], [5.29, 5.68, 4.6], [5.93, 5.5, 0.05], [3.59, 8.45, 5.2], [8.81, 7.91, 10.5], [0.57, 8.79, 2.32], [9.33, 1.48, 4.12], [3.95, 7.97, 10.1], [5.74, 8.28, 2.45], [0.81, 3.06, 1.28], [6.51, 0.17, 4.76]], "N": [[9.75, 7.51, 6.31], [10.0, 1.83, 0.36], [2.53, 2.04, 1.75], [9.58, 5.7, 3.93], [9.44, 3.12, 5.32], [6.95, 6.29, 3.2], [5.27, 6.65, 8.99], [5.61, 1.49, 6.11], [2.91, 10.52, 5.99], [10.46, 7.07, 9.19], [1.89, 7.78, 3.61], [8.01, 5.78, 0.02], [8.67, 4.41, 7.76], [5.13, 9.43, 8.77], [1.19, 4.87, 5.2], [8.4, 0.21, 5.51], [4.41, 6.8, 6.32], [4.99, 1.5, 0.1], [2.64, 6.93, 8.83], [3.72, 4.75, 3.46], [5.81, 4.06, 7.87], [7.21, 6.33, 6.36], [4.53, 9.53, 0.98], [0.52, 0.5, 4.84], [3.93, 2.28, 7.99], [1.12, 2.12, 7.21], [9.89, 9.75, 10.48], [4.71, 6.78, 1.11], [4.48, 7.34, 3.72]], "O": [[9.76, 7.27, 1.61], [2.13, 10.15, 2.1], [6.43, 3.95, 5.53], [3.96, 4.13, 6.06], [8.41, 3.51, 1.69], [7.09, 8.84, 3.93], [1.95, 7.47, 0.85], [0.16, 3.25, 3.13], [2.21, 9.81, 9.44], [1.84, 7.98, 6.31], [7.1, 8.64, 0.8], [2.51, 2.25, 4.78], [6.84, 3.17, 10.13], [10.54, 4.41, 10.46], [2.16, 4.8, 1.27], [5.42, 9.32, 6.12], [9.28, 2.01, 8.46], [7.37, 1.42, 3.39], [0.04, 9.94, 7.7], [2.14, 4.38, 8.52], [4.66, 9.96, 3.72], [9.76, 0.08, 2.46], [5.86, 4.18, 1.75], [7.66, 0.72, 0.78], [1.87, 1.99, 9.73], [4.83, 2.02, 2.86], [4.3, 4.21, 10.2], [9.94, 8.44, 4.03], [7.82, 8.04, 8.56]], "Si": [[9.28, 0.42, 0.95], [1.7, 1.18, 5.84], [10.33, 4.24, 4.45], [7.14, 4.64, 6.9], [2.31, 2.76, 8.3], [5.17, 3.06, 6.58]]}}, "density": {"method": "The volume that VASP's r²SCAN+rVV10 gave after the learned potential's quench.", "known_error": "It was 4% from the measured density (root mean square) in 45 oxide glasses and dense films.", "g_per_cm3": 8.66}, "thermal_conductivity": {"method": "Calculated by the harmonic theory of Allen and Feldman, in r²SCAN+rVV10 without spin, by our plane-wave PAW DFT code. That relaxed the cell's atoms again at its volume, to 0.003 eV/Å, and found its force constants by perturbation theory, at 500 eV and Γ. They were interpolated to 4×4×4 wavevectors, with the long-ranged forces of the Born charges. A mode's diffusivity sums its couplings to the others by the heat flux, and we gave that sum's delta function a Gaussian's standard deviation of 1.3 meV, which is four spacings of the lower half of the modes. The modes have Bose–Einstein statistics, and the structure is frozen at every temperature. Anharmonicity, the long free paths of sound waves, any electrons' heat and a film's interfaces are left out.", "known_error": "It usually reads low, and it failed its check on films. For about 55 bulk oxide glasses at room temperature, it gave a median 0.8 of the measured value, and 0.65 to 1.1 for eight in ten. About a quarter of those were measured as diffusivities, which we multiplied by our own heat capacities. For 19 oxide and nitride films the median was 0.8 too, but that range was 0.5 to 1.6, and it predicted the changes between one laboratory's films no better than assuming none. In–Zn and In–Ga–Zn oxides read 0.45 to 0.75, and no oxide of Hf or Zr could be checked. Other temperatures are nearly unchecked, and the cold values can be much lower still, as Si₃N₄'s was at 100 K.", "at_300_k_w_per_m_k": 0.785, "along_x_y_and_z_at_300_k_w_per_m_k": [0.817, 0.785, 0.753], "by_temperature_w_per_m_k": {"100 K": 0.376, "150 K": 0.519, "200 K": 0.633, "250 K": 0.72, "300 K": 0.785, "400 K": 0.869, "500 K": 0.918, "600 K": 0.948}}, "dielectric_response": {"method": "Perturbation theory in r²SCAN+rVV10 by our DFT code, on a shifted 2×2×2 mesh, with the ions' part from the harmonic modes at Γ. One soft mode can dominate that part in a cell.", "known_error": "These weren't themselves checked against measurements. In 356 oxide cells both constants were a median 2% above those of a method in VASP, whose static constant erred by about 25% against measured oxides. That one was 1.6 to 1.8 times too high for five of nine films with much La or Zr, and only 0.4 to 0.6 of the four highest measured constants, those of Nb₂O₅, SrTa₂O₆, LaLuO₃ and a bismuth borate.", "electronic_dielectric_constant": 5.33, "static_dielectric_constant": 21.2, "mean_born_charges_e": {"Al": 2.99, "Hf": 4.77, "N": -3.04, "O": -2.58, "Si": 3.39}}, "run_times": ["r²SCAN+rVV10 relaxation, perturbation theory with a field and Allen–Feldman sums in our DFT code (95 atoms): 679 s on 16 vCPUs (AMD EPYC)."]}